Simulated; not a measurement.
{"formula": "Au2InAlSe4", "space_group": "I-4", "property": "electric field gradients and quadrupole couplings", "method": {"name": "r²SCAN+rVV10", "program": "dft", "known_error": "These runs use's own PAW data, which differ from the ground state's."}, "notes": ["The gradients are for atoms at rest. Vzz is the tensor's principal value of largest size. A coupling is the size of eQVzz/h, for the isotope's tabulated quadrupole moment Q (Stone, IAEA, INDC(NDS)-0833, 2021). A site's number counts its element's sites in the structure's order.", "Spin–orbit coupling is left out, which can move the gradients at and beside Au and In. In our tests it moved some heavy elements' by next to nothing, and Bi's in Bi₂Se₃ by over half."], "caution": "Some of these results are doubtful; see the notes after them.", "values": {"sites": {"Au1": {"Vzz_1e21_V_per_m2": 0.86, "asymmetry": 0.0, "Vzz_axis": "along c", "isotope": "197Au", "quadrupole_coupling_size_MHz": 11.3, "highest_NQR_line_MHz": 5.66}, "Au2": {"Vzz_1e21_V_per_m2": 8.76, "asymmetry": 0.0, "Vzz_axis": "along c", "isotope": "197Au", "quadrupole_coupling_size_MHz": 116, "highest_NQR_line_MHz": 57.9}, "In": {"Vzz_1e21_V_per_m2": -1.89, "asymmetry": 0.0, "isotope": "115In", "quadrupole_coupling_size_MHz": 35.3, "highest_NQR_line_MHz": 5.89}, "Al": {"Vzz_1e21_V_per_m2": -0.02}, "Se": {"Vzz_1e21_V_per_m2": 8.17, "asymmetry": 0.94}}}, "structure": {"cell": {"a": 5.951, "c": 11.527}, "sites": [["Au", "2a", 0, 0, 0], ["Au", "2c", 0, 0.5, 0.25], ["In", "2b", 0, 0, 0.5], ["Al", "2d", 0, 0.5, 0.75], ["Se", "8g", 0.2346, 0.2637, 0.868]], "relaxed_in": "r²SCAN+rVV10", "starting_structure": "a calculated one from the Alexandria database"}, "ground_state": {"method": "r²SCAN+rVV10", "program": "dft", "energy_above_hull_meV_per_atom": 121, "magnetic_order": "none"}, "notes_on_the_results": {"notes": ["By Löwdin's projections in the DFT code, Au1's d orbitals hold 9.82 electrons, and dxy + dx²−y² − (dxz + dyz)/2 − dz² is +0.01, with z along the axis of Vzz; Au2's d orbitals hold 9.82 electrons, and dxy + dx²−y² − (dxz + dyz)/2 − dz² is −0.01, with z along the axis of Vzz. These counts move charge from anions to cations, so they compare only between sites with like neighbours, and to about 0.03 electron. A positive imbalance makes Vzz more positive, but uneven p orbitals, which aren't counted, often outweigh it.", "The gradient at Au1 and Au2 is less sure than the known error says. Those of linear gold(I) were 11 to 38% too small, and those of square-planar gold(III) up to 1.9 mm/s off, most of all where the measured one is near zero.", "At In, Al and Se, a coarser mesh of k-points may change the gradient by up to a quarter, or by 0.04 × 10²¹ V/m² where it is small.", "At Al the asymmetry comes out as 0.00, and 27Al's coupling and highest NQR line as 0.066 and 0.02 MHz. Only Vzz is given as a value, and it shows only that the gradient is near zero, since in a metal so small a one may be mostly the k-mesh's noise.", "Where the asymmetry is near 1, Vzz's sign and axis say little.", "The remaining notes are on the crystal's structure and ground state.", "The ground state's bands, in r²SCAN+rVV10, touch or overlap only slightly, and that functional can close a real gap."]}, "run_times": {"this_property": ["r²SCAN+rVV10 single point with electric field gradients (8 atoms, 2,000 k-points): 2.9 min on 4 vCPUs (Intel Xeon).", "r²SCAN+rVV10 single point with electric field gradients on a coarser k-mesh as a check (8 atoms, 972 k-points): 2.1 min on 4 vCPUs (Intel Xeon).", "r²SCAN+rVV10 single point (8 atoms, 432 k-points): 48 s on 4 vCPUs (AMD EPYC).", "Together these used 24 vCPU-minutes."]}}